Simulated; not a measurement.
{"formula": "ZnSc2Se4", "space_group": "Fd-3m", "property": "dielectric response", "method": {"name": "r²SCAN perturbation theory, at 0 K", "program": "dft", "known_error": "In our tests against measurements, in r²SCAN, electronic permittivities over 5, in transition metals' compounds, were typically 16% too high (12 crystals), and static ones under 20 in those compounds were 13% off (10, mostly measured at room temperature)."}, "notes": ["In our tests on crystals that have gaps under 1.5 eV and no Pb or Bi, the electronic permittivity was up to 40% off.", "The indices and the reflectance, at normal incidence, hold well below the gap and above the vibrations, and the polarisability is by Clausius and Mossotti's relation.", "Tensors have x along a and y in the plane of a and b, and a Born tensor is that of the atom at its site's listed position, with a row for each direction of the field.", "The listed frequencies are harmonic, at Γ and transverse, with each degenerate set given once. Stability away from Γ wasn't calculated."], "caution": "Some of these results are doubtful; see the notes after them.", "values": {"static_permittivity": 16.5, "electronic_permittivity": 8.01, "ionic_permittivity": 8.47, "refractive_index": 2.83, "principal_refractive_indices": [2.83, 2.83, 2.83], "birefringence": 0.0, "reflectance_below_the_gap": 0.228, "electronic_polarisability_Å3_per_formula_unit": 27.8, "static_permittivity_tensor": [[16.5, 0, 0], [0, 16.5, 0], [0, 0, 16.5]], "electronic_permittivity_tensor": [[8.01, 0, 0], [0, 8.01, 0], [0, 0, 8.01]], "born_charges_e": [{"site": "Zn", "mean": 2.7}, {"site": "Sc", "mean": 3.71, "tensor": [[3.71, 0.56, 0.56], [0.56, 3.71, 0.56], [0.56, 0.56, 3.71]]}, {"site": "Se", "mean": -2.53, "tensor": [[-2.53, -0.24, -0.24], [-0.24, -2.53, -0.24], [-0.24, -0.24, -2.53]]}], "infrared_active_frequencies_cm-1": [82, 181, 196, 286], "permittivity_that_each_adds": [0.81, 0.0, 7.18, 0.48], "other_optical_frequencies_cm-1": [75, 110, 111, 124, 127, 162, 190, 190, 201, 202, 219, 308], "highest_polar_longitudinal_frequency_cm-1": 308}, "structure": {"origin_choice": 2, "cell": {"a": 10.999}, "sites": [["Zn", "8a", 0.125, 0.125, 0.125], ["Sc", "16d", 0.5, 0.5, 0.5], ["Se", "32e", 0.2545, 0.2545, 0.2545]], "relaxed_in": "r²SCAN", "starting_structure": "a calculated one from the Materials Project"}, "ground_state": {"method": "r²SCAN", "program": "dft", "energy_above_hull_meV_per_atom": 14, "magnetic_order": "none"}, "notes_on_the_results": {"notes": ["The k-mesh may be coarse for the vibrations. It wasn't refined further, since a small error in their forces would change the static permittivity by under 4%.", "The least direct gap is only 0.52 eV in r²SCAN, whose gaps are usually too narrow, so the electronic permittivity and the figures that grow with it may be too large. In our tests r²SCAN's ε∞ was 7% above measurement in GaAs, but 29% in Cu₂O, whose band edge has d states.", "Of the 8.47 that the ions add to the mean permittivity, 7.18 comes from the vibration at 196 cm⁻¹ (kinetic energy 67% Sc and 23% Se) and 0.81 from that at 82 cm⁻¹ (52% Se, 35% Zn and 13% Sc). The polar vibrations' mean frequency, weighted by what each adds and taken over inverse squares, is 164 cm⁻¹.", "The lowest optical vibration's kinetic energy is 70% Se and 30% Sc, and the highest one's 89% Sc and 11% Se.", "The structure's symmetry forbids piezoelectricity.", "The remaining notes are on the crystal's structure and ground state.", "At its size, the gap in r²SCAN is typically 20 to 40% too narrow, by our tests, and can be under half the real one."]}, "run_times": {"this_property": ["r²SCAN DFPT Γ-point phonons, permittivity and Born charges with their ground state (14 atoms, 5×5×5 k-mesh, 7×7×7 k-mesh for the density and further k-points of its own for the field's response): 4.2 min on 4 vCPUs (Intel Xeon Platinum 8488C)."]}}